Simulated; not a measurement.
{"formula": "LiCa2TcN4", "space_group": "Pmn2_1", "property": "elastic stiffness", "method": {"name": "r²SCAN, from the stresses under small strains with the atoms relaxed, at 0 K", "program": "dft", "known_error": "In our tests of r²SCAN on semiconductors and insulators without moments, the bulk modulus was typically 6% from the measured one (167 crystals), and the shear modulus 4%, mostly too high (57)."}, "notes": ["The remaining notes are on the crystal's structure and ground state.", "The gap in r²SCAN is typically 20 to 30% too narrow, by our tests."], "caution": "Some of these results are doubtful; see the notes after them.", "structure": {"cell": {"a": 7.635, "b": 6.232, "c": 5.162}, "sites": [["Li", "2a", 0, 0.1406, 0], ["Ca", "4b", 0.2443, 0.3088, 0.4673], ["Tc", "2a", 0, 0.8312, 0.511], ["N", "2a", 0, 0.0999, 0.3833], ["N", "2a", 0, 0.8528, 0.8539], ["N", "4b", 0.2021, 0.6872, 0.4365]], "relaxed_in": "r²SCAN", "starting_structure": "a calculated one from the Alexandria database"}, "values": {"bulk_modulus_GPa": null, "shear_modulus_GPa": null, "young_modulus_GPa": null, "poisson_ratio": null, "elastically_stable": null, "elastic_constants_GPa": null, "density_g_per_cm3": 3.26}, "ground_state": {"method": "r²SCAN", "program": "dft", "energy_above_hull_meV_per_atom": 0, "magnetic_order": "none"}, "notes_on_the_results": {"notes": ["A strain of about 1% moves atoms by up to 0.36 Å, and that cell ends about 3 meV per atom below the relaxed crystal. So the crystal is unstable, or only a small barrier keeps it from a lower structure, and there are no reliable elastic constants. Atoms of the site Li move furthest, one of them roughly along a, under the strain ε₃ = +1%, ε₆ = −1.5% (x along a and y in the plane of a and b).", "A linear fit to the stresses all the same gives, in GPa, C₁₁ = 73.3, C₁₂ = 55.0, C₁₃ = 52.4, C₂₂ = 115, C₂₃ = 57.9, C₃₃ = 75.5, C₄₄ = 44.1, C₅₅ = 30.9, C₆₆ = 28.5 (atoms relaxed under strains of about 1%, x along a and y in the plane of a and b). Hill's mean of those gives a bulk modulus of 64.3 GPa and a shear modulus of 24.5 GPa. These numbers may be far off, and don't count as results.", "That fit includes the lower structure's stress, so its numbers aren't this crystal's."]}, "run_times": {"this_property": ["r²SCAN relaxation in a fixed cell for the elastic constants, 6 runs (16 atoms, 72 k-points): from 18 s (5 steps) to 38 s (8 steps) on 16 vCPUs, summing to 2.8 min."]}}